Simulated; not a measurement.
{"formula": "TiNbPd2", "space_group": "P4/mmm", "property": "Bader charges", "method": {"name": "r²SCAN, with Bader's analysis of the density", "program": "our DFT code", "known_error": "In our tests on over 100 crystals, our DFT code's and VASP's mean charges of an element differed by 0.01 e in the median, and by about 0.3 e at most, in perchlorates, where our DFT code's match a calculation with all the electrons."}, "notes": ["A Bader charge is not an oxidation state: in a salt it's usually smaller, and in an alloy it also counts how the atoms share the space.", "Our own script averages the atoms' charges, and gives any maximum of the density on a bond between two like atoms of a non-metal or metalloid to those atoms.", "Electrons between the atoms, as in an electride, count as an atom's unless the density has a maximum there.", "The remaining notes are on the crystal's structure and ground state.", "r²SCAN can give a metal moments that are too large, or that the real one lacks, and can choose the wrong order."], "caution": "The crystal's structure or ground state is in some doubt; see the notes after the results.", "values": {"mean_charges_e": {"Ti": 1.27, "Nb": 0.89, "Pd": -1.08}, "mean_basin_volumes_Å3": {"Ti": 10.6, "Nb": 14.7, "Pd": 18.8}}, "structure": {"cell": {"a": 2.813, "c": 7.962}, "sites": [["Ti", "1a", 0, 0, 0], ["Nb", "1b", 0, 0, 0.5], ["Pd", "2h", 0.5, 0.5, 0.2414]], "relaxed_in": "r²SCAN", "starting_structure": "a calculated one from the Alexandria database"}, "ground_state": {"method": "r²SCAN", "program": "our DFT code", "energy_above_hull_meV_per_atom": 69, "magnetic_order": "antiferromagnetic", "kind_of_order_is_decided_in_this_method": false}, "notes_on_the_results": {"notes": ["The remaining notes are on the crystal's structure and ground state.", "The magnetic order is undecided, since the lowest states are too close to rank with confidence."]}, "run_times": {"this_property": ["Our DFT code, r²SCAN single point with Bader charges (8 atoms, 1,728 k-points, spin-polarised): 35 s on 16 vCPUs (AMD EPYC)."]}}